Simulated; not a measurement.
{"formula": "IrTe2", "space_group": "C2/m", "property": "surface energy and work function", "of": {"face": "(0 1 0)", "termination": "IrTe2, with IrTe2 at 2.01 Å beneath it as cut"}, "method": {"name": "r²SCAN on a slab", "program": "dft", "known_error": "In our r²SCAN tests, work functions were 0.2 eV too low on average and up to 0.7 (37 faces of 16 crystals), and five elements' mean surface energies within 21% of measurement; compounds' are untested."}, "notes": ["The surface stress is rough: in our test on one face of a metal, it went from 0.8 to 1.9 N/m with the mesh and the thickness.", "The cut breaks 11.1 Ir–Te (2.65 to 2.68 Å) bonds per nm², for the two new faces together.", "The slab is bare and stoichiometric. A learned potential (PET-OMat) chose its cut and starting positions, from which r²SCAN relaxed it. A reconstruction may have been missed, and no other thickness was tried.", "The values leave out spin–orbit coupling."], "structure": {"cell": {"a": 20.057, "b": 4.028, "c": 5.405, "beta": 90.35}, "sites": [["Ir", "2a", 0, 0, 0], ["Ir", "4i", 0.3406, 0, 0.5025], ["Te", "4i", 0.1209, 0, 0.2132], ["Te", "4i", 0.2193, 0, 0.7376], ["Te", "4i", 0.4558, 0, 0.2785]], "relaxed_in": "r²SCAN", "starting_structure": "a calculated one from the Materials Project", "slab": {"atoms": 54, "thickness_A": 12.1, "surface_cell": {"a": 5.41, "b": 20.06, "gamma": 90.4}}}, "values": {"surface_energy_J_per_m2": 0.98, "work_function_eV": 4.95, "tensile_surface_stress_averaged_over_directions_N_per_m": 0.2, "outer_atoms_move_out_from_slab_middle_A": {"Te": 0.06, "Ir": -0.35}}, "measured": ["Measured on IrTe2 (P-3m1): work function 5.3 eV (single crystal, (001) face, 298 K, photoemission secondary-electron edge)."], "ground_state": {"method": "r²SCAN", "program": "dft", "energy_above_hull_meV_per_atom": 0, "magnetic_order": "none"}, "run_times": {"this_property": ["The learned potential PET-OMat, first guess at the structure, which DFT may not use (9 atoms): 11 s on 4 vCPUs (AMD EPYC).", "The learned potential PET-OMat, screening and relaxations of candidate slabs, 3 runs (at most 112 atoms): from 34 s (1 face) to 4.5 min (17 faces) on 16 vCPUs (AMD EPYC), summing to 5.9 min.", "r²SCAN relaxation in a fixed cell, 3 runs (cell with vacuum): from 32 s (18 atoms, 63 k-points, 6 steps) to 1.7 min (54 atoms, 14 k-points, 6 steps) on 16 vCPUs (AMD EPYC), summing to 3.4 min.", "r²SCAN single point, 6 runs: from 33 s (18 atoms, 140 k-points, cell with vacuum) to 2.4 min (54 atoms, 30 k-points, cell with vacuum) on 16 vCPUs (AMD EPYC), summing to 6.2 min.", "Together these used 4.1 vCPU-hours.", "These runs were for 3 cuts of its faces together."]}}